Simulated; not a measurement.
{"formula": "CuIn2AsS2", "space_group": "I-4m2", "property": "optical response and colour of a metal", "method": {"name": "r²SCAN", "program": "dft", "known_error": "In our tests on 21 metals, its reflectance near 633 nm missed the measured one by 4 percentage points in the median, but by 19 to 28 in copper, TiN and AuAl₂, and in an earlier test by 38 in VN."}, "notes": ["The spectrum is that of independent particles, without local fields or spin–orbit coupling. The free electrons' damping isn't calculated, but taken as 0.1 eV. The transitions between bands are smeared by 0.1 eV, and their lifetimes, which would smooth peaks and dips, are left out.", "A reflectance is a flat surface's at normal incidence, and the colour is that of its mirror reflection in daylight. They and ε are means over polarisations. The film is free-standing and has that mean ε, and the sunlight is AM1.5G. The sphere is far smaller than the wavelength, and a value for a range is a mean over photon energy. The dip is the lowest clear local minimum from 390 to 750 nm, and its place is only rough.", "The remaining notes are on the crystal's structure and ground state.", "r²SCAN puts Cu's and Ag's filled d levels too high, so such a compound's gap is typically 0.6 to 1.1 eV too narrow, and can close."], "caution": "Some of these results are doubtful; see the notes after them.", "values": {"unscreened_plasma_energy_of_free_electrons_eV": null, "polarisation_of_plasmon_and_onset": "none, as they are those of the mean ε", "lowest_plasmon_eV": null, "interband_onset_eV": null, "reflectance_percent": {"450 nm": 28, "550 nm": 28, "633 nm": 26, "650 nm": 25}, "permittivity_at_633_nm": {"ε1": 8.6, "ε2": 2.9}, "dip_in_reflectance": {"wavelength_nm": 660, "reflectance_percent": 25}, "interband_ε2": {"0.5 eV": 3.1, "0.75 eV": 2.7, "1 eV": 2.5, "1.25 eV": 3.2, "1.5 eV": 4.4, "2 eV": 2.9, "3 eV": 4.4, "5 eV": 9.6}, "colour_CIELAB": {"L*": 60, "a*": -4, "b*": 0, "C*": 4}, "sunlight_absorbed_by_an_opaque_piece_percent": 72, "daylight_through_a_10_nm_film_percent": 61, "width_of_hyperbolic_range_eV": 0.0, "absorption_of_a_small_sphere_in_water_um2_per_um3": {"400 to 700 nm": 6.3, "700 to 1350 nm": 2.9}, "mean_interband_ε2_from_800_to_2500_nm": 3.1}, "structure": {"cell": {"a": 4.098, "c": 16.815}, "sites": [["Cu", "2a", 0, 0, 0], ["In", "4e", 0, 0, 0.345], ["As", "2c", 0, 0.5, 0.25], ["S", "4f", 0, 0.5, 0.5676]], "relaxed_in": "r²SCAN", "starting_structure": "a calculated one, made by putting other elements into a structure from the Materials Project or the Crystallography Open Database and relaxing it with the learned potential PET-OMat"}, "ground_state": {"method": "r²SCAN", "program": "dft", "energy_above_hull_meV_per_atom": 34, "magnetic_order": "none"}, "notes_on_the_results": {"notes": ["In this method it is a semimetal, whose few free carriers depend on how the Fermi level is smeared. Their plasma energy comes out about 0.2 eV (0.1 across c and 0.2 along c), which is too rough to count as a value, and the plasmon gets none either.", "Up to 8 eV, the mean ε₂ of the transitions between bands has local peaks of 4.4 at 1.5 eV and 12 at 5.5 eV. It is already over 1 at 0.3 eV, the lowest energy that is looked at, so no onset is given.", "At 633 nm, depending on the polarisation, it reflects 25% across c and 28% along c, a contrast of 3 points.", "The absorption of a small sphere of it in water has no strong, clear peak between 0.5 and 5 eV, but rises to 29 μm² per μm³ by 5 eV. The sphere's plasmon needs ε₁ near −3.5 and a small ε₂.", "From 5.56 eV to 5.86 eV, ε₁ is negative for one polarisation and positive for another. But to count as hyperbolic it has to be larger in size than ε₂ in both, and no such range is 0.05 eV wide. Within that stretch it comes nearest at 5.74 eV, where ε is 1.3 + 11i across c and −1.4 + 12i along c."]}, "run_times": {"this_property": ["r²SCAN single point with independent-particle optics (6 atoms, 512 k-points, 40 empty bands): 23 min on 4 vCPUs (AMD EPYC)."]}}